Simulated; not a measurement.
{"formula": "Sr2PdAg3Zn4", "space_group": "P-4m2", "property": "optical response and colour of a metal", "method": {"name": "r²SCAN", "program": "dft", "known_error": "In our tests on 21 metals, its reflectance near 633 nm missed the measured one by 4 percentage points in the median, but by 19 to 28 in copper, TiN and AuAl₂, and in an earlier test by 38 in VN."}, "notes": ["The spectrum is that of independent particles, without local fields or spin–orbit coupling. The free electrons' damping isn't calculated, but taken as 0.1 eV. The transitions between bands are smeared by 0.1 eV, and their lifetimes, which would smooth peaks and dips, are left out.", "A reflectance is a flat surface's at normal incidence, and the colour is that of its mirror reflection in daylight. They and ε are means over polarisations. The film is free-standing and has that mean ε, and the sunlight is AM1.5G. The sphere is far smaller than the wavelength, and a value for a range is a mean over photon energy.", "r²SCAN puts the filled d bands of Ag too high, so any transitions from them begin too low, in a true metal by some tenths of an eV.", "The lowest plasmon is taken as the first energy at which ε₁ rises through zero with an ε₂ under 2, or under 5 if that zero is sharp. The strongest peak of energy loss can lie far higher. Over 8 eV ε₁ often grazes zero, so the plasmon can be many eV wide, and another zero could have counted. Its energy hasn't been tested against measurement."], "values": {"unscreened_plasma_energy_of_free_electrons_eV": 5.39, "least_unscreened_plasma_energy_over_polarisations_eV": 4.17, "polarisation_of_plasmon_and_onset": "across c", "lowest_plasmon_eV": 9.22, "interband_onset_eV": null, "reflectance_percent": {"450 nm": 69, "550 nm": 75, "633 nm": 79, "650 nm": 79}, "permittivity_at_633_nm": {"ε1": -16, "ε2": 9.5}, "interband_ε2": {"0.5 eV": 103, "0.75 eV": 52, "1 eV": 34, "1.25 eV": 25, "1.5 eV": 19, "2 eV": 8.5, "3 eV": 4.3, "5 eV": 2.8}, "plasmonic_quality_−ε1/ε2_at_633_nm": 1.7, "colour_CIELAB": {"L*": 90, "a*": 1, "b*": 5, "C*": 6}, "sunlight_absorbed_by_an_opaque_piece_percent": 22, "daylight_through_a_10_nm_film_percent": 40, "width_of_hyperbolic_range_eV": 0.0, "absorption_of_a_small_sphere_in_water_um2_per_um3": {"400 to 700 nm": 27, "700 to 1350 nm": 3.0}, "mean_interband_ε2_from_800_to_2500_nm": 40}, "structure": {"cell": {"a": 4.539, "c": 10.277}, "sites": [["Sr", "2g", 0, 0.5, 0.2429], ["Pd", "1a", 0, 0, 0], ["Ag", "1b", 0.5, 0.5, 0], ["Ag", "2g", 0, 0.5, 0.6289], ["Zn", "1c", 0.5, 0.5, 0.5], ["Zn", "1d", 0, 0, 0.5], ["Zn", "2g", 0, 0.5, 0.8815]], "relaxed_in": "r²SCAN", "starting_structure": "a calculated one from the Alexandria database"}, "ground_state": {"method": "r²SCAN", "program": "dft", "energy_above_hull_meV_per_atom": 57, "magnetic_order": "none"}, "notes_on_the_results": {"notes": ["The free electrons' plasma energy is 5.39 eV (5.9 across c and 4.2 along c). The plasmon is given for light polarised across c, where the crystal conducts best. That polarisation's ε₁ first rises through zero at 4.81 eV, but with an ε₂ of 2.3 that is too damped to count as a plasmon. With such a loss a zero counts only if its width is under a fifth of its energy, and this one's width is 1.69 eV. The lowest zero that is sharp, or has little loss, is the plasmon at 9.22 eV.", "Up to 8 eV, the mean ε₂ of the transitions between bands has a local peak of 3.9 at 5.4 eV. For light polarised across c, the ε₂ of the transitions between bands is already over 1 at 0.3 eV, the lowest energy that is looked at, so no onset is given. A clear window, in which it stays under 1 just above the plasmon, is looked for only where the plasmon lies under 5 eV.", "Between 0.5 and 5 eV, a small sphere of it in water absorbs with its most prominent peak at 3.79 eV, where its cross-section for each volume is 135 μm² per μm³ and ε is −2.9 + 2.6i for the polarisation that absorbs most. The sphere's plasmon needs ε₁ near −3.5 and a small ε₂.", "From 5.38 eV to 5.49 eV, ε₁ is negative for one polarisation and positive for another, and that is the widest of several such stretches. But to count as hyperbolic it has to be larger in size than ε₂ in both, and no such range is 0.05 eV wide. Within that stretch it comes nearest at 5.41 eV, where ε is 0.15 + 3.7i across c and −0.21 + 4.5i along c."]}, "run_times": {"this_property": ["r²SCAN single point with independent-particle optics (10 atoms, 294 k-points, 147-point k-mesh for the optics, 152 bands, k·p interpolation between the k-points): 55 s on 4 vCPUs (AMD EPYC)."]}}